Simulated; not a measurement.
{"reaction": "[Al(C₃H₂O₄)₂(H₂O)₂]⁻ + C₃H₂O₄²⁻ ⇌ [Al(C₃H₂O₄)₃]³⁻ + 2 H₂O", "what": "Binding of C₃H₂O₄²⁻, to give Al(III) with 3 × malonate, at a net charge of −3", "ligand": {"name": "malonate", "as_a_neutral_molecule": "C₃H₄O₄", "SMILES_without_its_movable_protons,_and_with_its_donors_numbered": "[O-:1]C(=[O:2])CC([O-:3])=[O:4]"}, "about": "An equilibrium in water at 25 °C and infinite dilution, of the sort that decides what wet etches, cleans and polishes dissolve and keep in solution. A complex here has one central atom, and is given in its lowest form found, with whatever number of bound waters that has. Ions and ligands are crossed to fill series, so many of these species would really precipitate, polymerise or react further, or form too slowly to be seen, and none of that is considered.", "series": ["Binding of C₃H₂O₄²⁻, to give M(III) with 3 × malonate, at a net charge of −3", "Binding of L, with a charge of −2, to give Al(III) with 3 × L, at a net charge of −3", "Binding of C₃H₂O₄²⁻, to give Al(III) with n × malonate, at a net charge of +3 − 2n"], "method": {"solvent": "There are two models of the water, both inside a continuum. The fuller one gives each solute 12 explicit outer waters, beyond any that are bound to its centre. The other has no outer waters. The continuum has no hydrogen bonds, and hydrates small or highly charged ions too weakly, so without outer waters a reaction that neutralises charge is often too favourable by many powers of ten.", "structures": "The learned potential OrbMol-v2, with a cheap continuum and corrections from DFT, searched the number of bound waters, the donors, the protons' places, the shape and the conformation. The lowest forms were then relaxed in B3LYP-D4 by PySCF, in C-PCM water with SMD's radii, with def2-SVP on H to F, def2-TZVP on heavier atoms (less the main groups' f functions), and diffuse functions on N, chalcogens and halogens. They were ranked by their free energy in ωB97M-V, the main method, less 8 kJ/mol for each bound water, which is our estimate of its gain from outer waters. The lowest was given outer waters, as were any close second and any likely form with one or two more bound waters, which may last only among outer ones. The lowest of those was then taken, by that method and the potential's vibrations, or by DFT's own where those were in doubt. It's used in every method. The model with no outer waters uses the form from which that cluster was begun, which needn't be its own lowest. Except under its clusters, a species is described below as it is with no outer waters.", "outer_waters": "The learned potential searched about 250 arrangements of the outer waters on that form, and B3LYP-D4 relaxed the whole of the likeliest cluster in which the solute keeps its protons and ligands. Its vibrations are from one-sided differences of DFT's forces, less the potential's estimate of their anharmonic error. A solute X has the chemical potential of X(H₂O)₁₂, less that of (H₂O)₁₂ at a twelfth of the liquid's concentration. One minimum so stands for the liquid's many arrangements. Bound waters may come off as it relaxes, which leaves more than 12 outer ones, and those further ones are subtracted at water's own chemical potential. The solute's conformation isn't searched again among the waters, so it may keep an inner hydrogen bond that they would really open. A free ligand, or an ion with only water's ligands, usually has the mean of two or three independent searches. Any CCSD(T) value with outer waters is ωB97M-V's, plus what CCSD(T) changes in the reaction without them, in which each proton is for this counted as H₃O⁺ less H₂O. There is none if a species has another form among the waters.", "free_energies": "All methods share the terms for nuclear motion: a rigid rotor with B3LYP-D4's unscaled harmonic vibrations, from differences of its forces, with Grimme's free-rotor entropy for modes under about 100 cm⁻¹. Small imaginary wavenumbers, which waters' nearly free turns often give, count as real. The terms include the spin's multiplicity and the symmetry number, which for a complex and its clusters is that of its donors on the nearest ideal polyhedron, halved if it's chiral and its ligand isn't. A linear complex has the whole molecule's, if that is larger. Other forms, conformers and orbital degeneracy aren't counted. Solutes are at 1 mol/L, and water is the pure liquid.", "energies": "Final energies are single points by PySCF, in the def2-TZVPD basis with density fitting, in SMD's continuum of water at 25 °C, with SMD18's radii for Br and I and at least 2 Å for each metal. Elements past Kr have def2's scalar-relativistic core potentials, and there is no other relativity, no spin–orbit coupling and no counterpoise correction. The second continuum is C-PCM, with 1.2 times the van der Waals radii (1.32 Å for H, and at least 2.4 Å for metals) and no surface tensions. The values in a vacuum are on the same structures. There most ions with two or more negative charges don't bind their last electrons, which only the basis holds in.", "water": "With outer waters, a water molecule's chemical potential is the step from (H₂O)₁₂ to (H₂O)₁₃, by the means of about 16 searches of each. Without them, it's that of one molecule in the continuum, at 55.34 mol/L.", "properties": "Charges, spins and Wiberg's bond orders are of ωB97M-V's orbitals in SMD, in intrinsic atomic orbitals that are built on the free atoms' Hartree–Fock orbitals. The frontier levels are that calculation's too, where the lowest empty one is often a diffuse state, and the dipole is about the centre of mass.", "tests": "Of 464 species that were searched again with twice the starts, 13 came out over 14 kJ/mol lower with outer waters, which is 2.5 powers of ten in a constant, and 13 as much higher. The largest fall was 25 kJ/mol. Of 925 searches of outer waters on ions that had several, 1 ended over 25 kJ/mol above their middle one, or the lower of two. Such a stray is left out, but wouldn't be noticed in a complex with a ligand, which nearly always has only one. In 189 reactions with no outer waters, ωB97M-V/def2-QZVPPD was 2.9 kJ/mol from the main method on average (4.2% of their free energies' mean size). In 189 reactions with no outer waters, ωB97M-V by Psi4 was 0.9 kJ/mol from the main method on average (1.3% of their free energies' mean size).", "runs": "The runs below include those on rival forms, whose warnings needn't apply to the forms that are used."}, "results": [{"model": "with 12 outer waters", "equation": "[Al(C₃H₂O₄)₂(H₂O)₂]⁻ + C₃H₂O₄²⁻ ⇌ [Al(C₃H₂O₄)₃]³⁻ + 2 H₂O", "known_error": "Against 553 binding constants that were measured, or follow from measured constants, ωB97M-V's values with 12 outer waters were 2.5 powers of ten off on average (50% of their mean size), with a mean error of +1.8. The other methods' average misses were: PBE0-D3(BJ) 3.3, r²SCAN-D4 2.9, CCSD(T) 2.5 (on 131). Between like-charged cases that differ only in the ion or the ligand, the 2741 changes were off by 67% of their measured mean size, and 92% of the 1754 of a power of ten or more had the right sign. Within one oxidation state, the 2708 changes were off by 67% of their measured mean size, and 92% of the 1736 of a power of ten or more had the right sign. The check of ωB97M-V, whose marks were 2 powers of ten, 50% and 85%, was missed. For the 172 with a ligand that we class, like this one, as binding by two donors, the mean error was +2.3, with a standard deviation of 1.8. For the 3 with this case's charges, the mean error was +1.6. For the 10 with this ion, the mean error was +3.8, with a standard deviation of 4.7. For the 6 with this ligand, the mean error was +1.2, with a standard deviation of 2.1.", "scatter": "Independent searches of one solute's outer waters scatter by about 6 kJ/mol, which here is a standard deviation of about 1.5 in the value.", "log₁₀ K of binding": {"ωB97M-V": -1.8, "PBE0-D3(BJ)": -1.7, "r²SCAN-D4": -3.6}, "agreement": "The 3 methods agree in sign, and span 1.9, or 106% of ωB97M-V's value. They share the structures and the model of the water, whose errors aren't in that spread."}, {"model": "with no outer waters", "equation": "[Al(C₃H₂O₄)₂(H₂O)₂]⁻ + C₃H₂O₄²⁻ ⇌ [Al(C₃H₂O₄)₃]³⁻ + 2 H₂O", "known_error": "Against 553 binding constants that were measured, or follow from measured constants, ωB97M-V's values with no outer waters were 9.3 powers of ten off on average (185% of their mean size), with a mean error of +9.3. The other methods' average misses were: PBE0-D3(BJ) 10.0, r²SCAN-D4 10.1, LC-ωPBE-D3(BJ) 10.4, CCSD(T) 9.1 (on 188). Between like-charged cases that differ only in the ion or the ligand, the 2741 changes were off by 121% of their measured mean size, and 93% of the 1754 of a power of ten or more had the right sign. Within one oxidation state, the 2708 changes were off by 120% of their measured mean size, and 93% of the 1736 of a power of ten or more had the right sign. The check of ωB97M-V, whose marks were 2 powers of ten, 50% and 85%, was missed. For the 172 with a ligand that we class, like this one, as binding by two donors, the mean error was +9.8, with a standard deviation of 4.6. For the 3 with this case's charges, the mean error was +9.1. For the 10 with this ion, the mean error was +20.4, with a standard deviation of 11.9. For the 6 with this ligand, the mean error was +11.8, with a standard deviation of 3.9.", "log₁₀ K of binding": {"ωB97M-V": 12.7, "PBE0-D3(BJ)": 12.4, "r²SCAN-D4": 12.5, "LC-ωPBE-D3(BJ)": 12.9}, "agreement": "The 4 methods agree in sign, and span 0.5, or 4% of ωB97M-V's value. They share the structures and the model of the water, whose errors aren't in that spread.", "in_another_continuum": {"ωB97M-V in C-PCM": 16.7}}], "free_energy's_parts_kJ_per_mol": {"ωB97M-V energy in a vacuum": 109.3, "ωB97M-V SMD solvation": -184.1, "B3LYP-D4 nuclear motion, with spin and symmetry": 2.4, "total with no outer waters": -72.4, "ωB97M-V change to the model with outer waters": 82.4, "total with 12 outer waters": 10.1}, "species": [{"species": "[Al(C₃H₂O₄)₂(H₂O)₂]⁻", "spin": "singlet", "coordination_number": 6, "shape": "octahedral", "opposite_each_other": ["H₂O and carboxyl O of C₃H₂O₄", "H₂O and carboxyl O of C₃H₂O₄", "carboxyl O of C₃H₂O₄ and carboxyl O of C₃H₂O₄"], "bonds_to_the_centre": [{"donor": "carboxyl O of C₃H₂O₄", "B3LYP-D4_lengths_Å": [1.852, 1.852, 1.868, 1.868], "ωB97M-V_bond_orders": [0.43, 0.43, 0.42, 0.42]}, {"donor": "H₂O", "B3LYP-D4_lengths_Å": [1.989, 1.989], "ωB97M-V_bond_orders": [0.32, 0.32]}], "ωB97M-V_charges_e": {"Al": 1.43, "C₃H₂O₄, on average": -1.41, "H₂O, on average": 0.2}, "most_positive_proton": {"on": "O", "ωB97M-V_charge_e": 0.444, "B3LYP-D4_bond_length_Å": 0.972}, "ωB97M-V_levels_eV": {"highest filled": -9.95, "lowest empty": 0.644}, "ωB97M-V_dipole_D": 14.89, "ωB97M-V_SMD_solvation_energy_kJ_per_mol": -376.5, "B3LYP-D4_zero_point_energy_kJ_per_mol": 423.5, "symmetry_number": 1.0, "searched": {"relaxations by the learned potential": 616, "constitutions ranked by DFT": 64, "forms that DFT began to relax": 9}, "its_clusters_with_outer_waters": [{"hydrogen_bonds_given_to_the_outer_waters": 4, "hydrogen_bonds_taken_from_them": 8, "ωB97M-V_charge_on_them_e": -0.14, "B3LYP-D4_bonds_to_the_centre_Å": {"carboxyl O of C₃H₂O₄": [1.849, 1.853, 1.907, 1.914], "H₂O": [1.916, 1.916]}, "ωB97M-V_chemical_potential_less_that_with_no_outer_waters_kJ_per_mol": -52.9}]}, {"species": "C₃H₂O₄²⁻", "spin": "singlet", "ωB97M-V_most_negative_donor's_charge_e": -0.79, "ωB97M-V_levels_eV": {"highest filled": -9.178, "lowest empty": 1.145}, "ωB97M-V_dipole_D": 4.65, "ωB97M-V_SMD_solvation_energy_kJ_per_mol": -908.0, "B3LYP-D4_zero_point_energy_kJ_per_mol": 134.9, "symmetry_number": 1, "searched": {"relaxations by the learned potential": 176, "constitutions ranked by DFT": 1, "forms that DFT began to relax": 2}, "its_clusters_with_outer_waters": [{"hydrogen_bonds_given_to_the_outer_waters": 0, "hydrogen_bonds_taken_from_them": 9, "ωB97M-V_charge_on_them_e": -0.65, "ωB97M-V_chemical_potential_less_that_with_no_outer_waters_kJ_per_mol": -29.5}, {"hydrogen_bonds_given_to_the_outer_waters": 0, "hydrogen_bonds_taken_from_them": 9, "ωB97M-V_charge_on_them_e": -0.65, "ωB97M-V_chemical_potential_less_that_with_no_outer_waters_kJ_per_mol": -34.2}, {"hydrogen_bonds_given_to_the_outer_waters": 0, "hydrogen_bonds_taken_from_them": 9, "ωB97M-V_charge_on_them_e": -0.63, "ωB97M-V_chemical_potential_less_that_with_no_outer_waters_kJ_per_mol": -34.3}]}, {"species": "[Al(C₃H₂O₄)₃]³⁻", "spin": "singlet", "coordination_number": 6, "shape": "octahedral", "bonds_to_the_centre": [{"donor": "carboxyl O of C₃H₂O₄", "B3LYP-D4_lengths_Å": [1.893, 1.894, 1.896, 1.897, 1.898, 1.898], "ωB97M-V_bond_orders": [0.4, 0.4, 0.4, 0.4, 0.4, 0.4]}], "ωB97M-V_charges_e": {"Al": 1.36, "C₃H₂O₄, on average": -1.45}, "ωB97M-V_levels_eV": {"highest filled": -9.741, "lowest empty": 0.86}, "ωB97M-V_dipole_D": 4.43, "ωB97M-V_SMD_solvation_energy_kJ_per_mol": -1407.0, "B3LYP-D4_zero_point_energy_kJ_per_mol": 436.2, "symmetry_number": 3.0, "searched": {"relaxations by the learned potential": 396, "constitutions ranked by DFT": 29, "forms that DFT began to relax": 7}, "B3LYP-D4_harmonic_wavenumbers_cm⁻¹": "38 42 42 48 52 70 94 96 97 137 172 196 217 225 234 247 252 280 339 340 349 403 406 410 426 433 445 451 469 482 557 558 560 652 653 654 728 729 739 814 816 817 959 962 970 970 971 974 983 984 990 1172 1173 1174 1292 1292 1293 1361 1362 1376 1383 1384 1384 1429 1433 1460 1616 1617 1622 1638 1641 1668 3051 3052 3053 3155 3156 3156", "B3LYP-D4_atoms_Å": "Al 0.000 0.000 0.000; O -0.251 -0.019 1.880; C -1.293 -0.333 2.564; O -1.306 -0.331 3.806; C -2.567 -0.685 1.805; C -2.384 -1.540 0.557; O -1.369 -1.301 -0.193; O -3.226 -2.413 0.291; H -3.001 0.271 1.465; H -3.289 -1.157 2.480; O 1.255 -1.415 0.087; C 2.432 -1.454 0.603; O 3.150 -2.466 0.561; C 2.939 -0.212 1.325; C 2.578 1.127 0.694; O 1.400 1.261 0.198; O 3.411 2.048 0.705; H 4.023 -0.278 1.470; H 2.468 -0.221 2.324; O 0.229 0.023 -1.883; C -0.573 0.437 -2.799; O -0.281 0.419 -4.005; C -1.948 0.937 -2.372; C -1.984 1.787 -1.108; O -1.214 1.452 -0.135; O -2.765 2.751 -1.045; H -2.427 1.473 -3.199; H -2.554 0.039 -2.159", "its_clusters_with_outer_waters": [{"hydrogen_bonds_given_to_the_outer_waters": 0, "hydrogen_bonds_taken_from_them": 11, "ωB97M-V_charge_on_them_e": -0.72, "B3LYP-D4_bonds_to_the_centre_Å": {"carboxyl O of C₃H₂O₄": [1.884, 1.889, 1.89, 1.891, 1.894, 1.898]}, "ωB97M-V_chemical_potential_less_that_with_no_outer_waters_kJ_per_mol": -21.1}], "the_first_cluster's_B3LYP-D4_atoms_Å": "Al 0.000 0.000 0.000; O -0.318 -0.010 1.864; C -1.290 -0.506 2.526; O -1.357 -0.417 3.770; C -2.417 -1.195 1.776; C -2.007 -1.991 0.550; O -1.046 -1.564 -0.172; O -2.639 -3.030 0.260; H -3.085 -0.392 1.414; H -3.000 -1.822 2.458; O 1.535 -1.094 0.189; C 2.669 -0.820 0.735; O 3.648 -1.579 0.671; C 2.783 0.481 1.513; C 2.182 1.701 0.834; O 1.071 1.555 0.201; O 2.769 2.791 0.930; H 3.829 0.676 1.771; H 2.219 0.341 2.451; O 0.297 0.007 -1.861; C -0.537 0.174 -2.820; O -0.196 0.136 -4.015; C -2.005 0.392 -2.479; C -2.277 1.239 -1.248; O -1.506 1.118 -0.238; O -3.253 2.018 -1.244; H -2.535 0.798 -3.347; H -2.427 -0.608 -2.269; O -3.382 -1.566 5.239; H -3.195 -1.306 6.153; H -2.660 -1.151 4.709; O -4.703 -4.013 1.801; H -3.967 -3.653 1.251; H -5.084 -4.723 1.264; O 0.119 3.748 -1.303; H 0.791 4.407 -1.021; H 0.403 2.936 -0.829; O 1.165 -3.750 -0.857; H 0.280 -3.874 -1.267; H 1.169 -2.839 -0.499; O -4.973 2.285 -3.368; H -5.647 2.904 -3.052; H -4.349 2.185 -2.609; O -2.189 4.253 0.121; H -1.352 4.161 -0.400; H -2.739 3.523 -0.235; O 3.825 -3.281 -1.560; H 2.896 -3.592 -1.546; H 3.842 -2.680 -0.783; O 0.721 0.999 4.928; H -0.025 0.504 4.513; H 0.364 1.322 5.767; O -1.401 -4.159 -1.926; H -1.911 -3.796 -1.160; H -1.633 -5.099 -1.962; O -1.228 3.258 2.529; H -1.361 3.953 3.189; H -1.596 3.635 1.693; O 2.464 -0.526 -4.369; H 2.591 -0.544 -5.328; H 1.513 -0.282 -4.247; O 2.191 5.221 -0.160; H 1.868 5.793 0.553; H 2.385 4.353 0.277"}], "run_times": ["a search by a learned potential (OrbMol-v2, with a cheap continuum), with single points and forces by B3LYP-D4 in C-PCM water in PySCF, 3 runs (31 to 37 atoms): 834 to 2,174 s each on 16 vCPUs (AMD EPYC, Intel Xeon).", "relaxation of the likeliest forms by B3LYP-D4 in C-PCM water, in PySCF, 2 runs (28 to 31 atoms): 862 to 993 s each on 16 vCPUs (AMD EPYC).", "a search by a learned potential (OrbMol-v2, with a cheap continuum), with single points by B3LYP-D4 in C-PCM water in PySCF, 2 runs (3 to 9 atoms): 18 to 68 s each on 8 vCPUs (AMD EPYC).", "relaxation of the likeliest forms by B3LYP-D4 in C-PCM water, in PySCF, 2 runs (3 to 9 atoms): 17 to 71 s each on 4 vCPUs (AMD EPYC).", "vibrations by B3LYP-D4 in C-PCM water, in PySCF, 2 runs (3 to 9 atoms): 5 to 139 s each on 4 vCPUs (AMD EPYC).", "def2-TZVPD single points in PySCF, in four functionals in SMD water, and in ωB97M-V also in C-PCM and a vacuum, 3 runs (3 to 9 atoms): 11 to 154 s each on 4 vCPUs (AMD EPYC).", "def2-TZVPD single points in PySCF, in four functionals in SMD water, and in ωB97M-V also in C-PCM and a vacuum, 4 runs (25 to 28 atoms): 808 to 940 s each on 8 vCPUs (AMD EPYC, Intel Xeon).", "vibrations by B3LYP-D4 in C-PCM water, in PySCF (25 atoms): 939 s on 16 vCPUs (AMD EPYC).", "a search of outer waters by a learned potential (OrbMol-v2, with a cheap continuum), 5 runs (45 to 64 atoms): 874 to 1,721 s each on 32 vCPUs (AMD EPYC, Intel Xeon).", "relaxation with outer waters by B3LYP-D4 in C-PCM water, in PySCF, 2 runs (61 to 64 atoms): 811 to 1,443 s each on 32 vCPUs (AMD EPYC).", "vibrations with outer waters by B3LYP-D4 in C-PCM water, in PySCF, 12 runs (45 to 64 atoms): 1,426 to 3,506 s each on 32 vCPUs (AMD EPYC, Intel Xeon).", "def2-TZVPD single points in PySCF, in three functionals in SMD water (61 atoms): 1,845 s on 32 vCPUs (AMD EPYC).", "relaxation with outer waters by B3LYP-D4 in C-PCM water, in PySCF, 3 runs (45 atoms): 764 to 1,092 s each on 16 vCPUs (AMD EPYC, Intel Xeon).", "def2-TZVPD single points in PySCF, in three functionals in SMD water, 3 runs (45 atoms): 601 to 664 s each on 16 vCPUs (AMD EPYC).", "def2-TZVPD single points in PySCF, in four functionals in SMD water, and in ωB97M-V also in C-PCM and a vacuum, 4 runs (28 to 31 atoms): 795 to 1,030 s each on 16 vCPUs (AMD EPYC, Intel Xeon).", "vibrations by B3LYP-D4 in C-PCM water, in PySCF (28 atoms): 1,057 s on 32 vCPUs (AMD EPYC).", "def2-TZVPD single points in PySCF, in three functionals in SMD water (64 atoms): 1,238 s on 60 vCPUs (Intel Xeon)."]}